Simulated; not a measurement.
{"formula": "WGa12Al6", "space_group": "R-3", "property": "Bader charges", "method": {"name": "r²SCAN, with Bader's analysis of the density", "program": "our DFT code", "known_error": "In our tests on over 100 crystals, our DFT code's and VASP's mean charges of an element differed by 0.01 e in the median, and by about 0.3 e at most, in perchlorates, where our DFT code's match a calculation with all the electrons."}, "notes": ["A Bader charge is not an oxidation state: in a salt it's usually smaller, and in an alloy it also counts how the atoms share the space.", "Our own script averages the atoms' charges, and gives any maximum of the density on a bond between two like atoms of a non-metal or metalloid to those atoms.", "Electrons between the atoms, as in an electride, count as an atom's unless the density has a maximum there.", "The values leave out spin–orbit coupling."], "structure": {"cell": {"a": 8.906, "c": 14.651}, "sites": [["W", "3a", 0, 0, 0], ["Ga", "18f", 0.018, 0.1835, 0.8436], ["Ga", "18f", 0.1043, 0.5418, 0.0892], ["Al", "18f", 0.0209, 0.4874, 0.3459]], "relaxed_in": "r²SCAN", "starting_structure": "a calculated one from the Alexandria database"}, "values": {"mean_charges_e": {"W": -1.9, "Ga": -0.42, "Al": 1.15}, "mean_basin_volumes_Å3": {"W": 26.5, "Ga": 20.1, "Al": 11.3}}, "ground_state": {"method": "r²SCAN", "program": "our DFT code", "energy_above_hull_meV_per_atom": 122, "magnetic_order": "none"}, "run_times": {"this_property": ["Our DFT code, r²SCAN single point with Bader charges (19 atoms, 7×7×7 k-mesh): 43 s on 16 vCPUs (Intel Xeon)."]}}